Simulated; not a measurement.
{"formula": "Ba2Pt3AgZn4", "space_group": "P-4m2", "property": "relaxed structure and formation energy", "method": {"name": "r²SCAN", "program": "our DFT code", "known_error": "On alloys and other crystals with few anions or none in our tests, it missed measured formation enthalpies by 0.05 eV per atom and volumes by 1.5% on average. Its competing phases and elements may have used any of our builds. Put on one zero, their energies agreed within 0.13 meV per atom in nine of ten, but about one magnetic run in fifty ended in another state."}, "notes": ["A learned potential took the relaxation's first steps, and DFT finished it. No distortion of lower symmetry was looked for, except any that an order of spins or orbitals brings, so the crystal may be unstable against one.", "The values with spin–orbit coupling rest on a further run, with no atom moved. All the others leave it out. In our tests on six compounds, our DFT code and VASP differed by 0.01 eV per atom on average in the coupling's effect on the formation energy.", "The hull is built from a list of measured and predicted phases of these elements, in the same method. Most of those were relaxed by a learned potential and then loosely by DFT, which in a few left the potential's cell as it was.", "In our tests the cohesive energies of 22 transition metals missed by 0.4 eV per atom on average, and a compound carries its elements' errors in proportion.", "The states at the Fermi level are averaged over about 0.1 eV.", "A label such as Pt1 counts that element's sites, in the structure's order.", "The formation energy is relative to bcc Ba, fcc Pt, fcc Ag and hcp Zn.", "Our list of phases has no other structure of this formula, so none was compared."], "values": {"formation_energy_eV_per_atom": -0.599, "energy_above_hull_meV_per_atom": 27, "cohesive_energy_eV_per_atom": 3.59, "band_gap_eV": 0.0, "states_at_fermi_level_per_eV_per_atom": 0.36, "unenhanced_sommerfeld_coefficient_mJ_per_K2_per_mol_of_atoms": 0.84, "density_g_per_cm3": 9.64, "volume_Å3_per_atom": 21.18, "magnetic_order": "none", "formation_energy_with_spin_orbit_eV_per_atom": -0.57, "band_gap_with_spin_orbit_eV": 0.0, "states_at_fermi_level_with_spin_orbit_per_eV_per_atom": 0.36, "dimensions_of_bonding": 3, "is_polar": false, "nearest_neighbours_Å": {"Pt–Zn": 2.58, "Ag–Zn": 2.62, "Ba–Zn": 3.43}, "neighbours": {"Ba": "8 Zn (4 at 3.43 and 4 at 3.45 Å), 6 Pt at 3.45 Å and 2 Ag at 3.45 Å", "Pt1": "4 Zn at 2.62 Å, 4 Ag at 3.20 Å and 4 Ba at 3.45 Å [distorted cuboctahedron]", "Pt2": "5 Zn (1 at 2.58 and 4 at 2.60 Å) and 4 Ba at 3.45 Å", "Ag": "4 Zn at 2.62 Å, 4 Pt at 3.20 Å and 4 Ba at 3.45 Å [distorted cuboctahedron]", "Zn1 and Zn2": "4 Pt at 2.60 Å, 4 Zn at 3.20 Å and 4 Ba at 3.43 Å", "Zn3": "3 Pt (1 at 2.58 and 2 at 2.62 Å), 2 Ag at 2.62 Å and 4 Ba at 3.45 Å"}, "lowest_mixture_of_other_formulas": [{"formula": "BaPt2Zn3", "space_group": "Cmcm", "share_of_atoms": 0.7, "formation_energy_eV_per_atom": -0.664, "structure_is_from": "Alexandria"}, {"formula": "BaAg2", "space_group": "P6/mmm", "share_of_atoms": 0.15, "formation_energy_eV_per_atom": -0.291, "structure_is_from": "the Materials Project"}, {"formula": "BaPt3Zn2", "space_group": "P6/mmm", "share_of_atoms": 0.1, "formation_energy_eV_per_atom": -0.799, "structure_is_from": "Alexandria"}, {"formula": "BaPtZn", "space_group": "P6_3/mmc", "share_of_atoms": 0.05, "formation_energy_eV_per_atom": -0.738, "structure_is_from": "OQMD"}], "energy_above_that_mixture_meV_per_atom": 27}, "structure": {"cell": {"a": 4.521, "c": 10.36}, "sites": [["Ba", "2g", 0, 0.5, 0.2512], ["Pt", "1a", 0, 0, 0], ["Pt", "2g", 0, 0.5, 0.6238], ["Ag", "1b", 0.5, 0.5, 0], ["Zn", "1c", 0.5, 0.5, 0.5], ["Zn", "1d", 0, 0, 0.5], ["Zn", "2g", 0, 0.5, 0.8729]], "relaxed_in": "r²SCAN", "before_relaxation": {"source": "a calculated one from the Alexandria database", "space_group": "P-4m2", "cell": {"a": 4.597, "c": 10.367}, "sites": [["Ba", "2g", 0, 0.5, 0.2509], ["Pt", "1a", 0, 0, 0], ["Pt", "2g", 0, 0.5, 0.6232], ["Ag", "1b", 0.5, 0.5, 0], ["Zn", "1c", 0.5, 0.5, 0.5], ["Zn", "1d", 0, 0, 0.5], ["Zn", "2g", 0, 0.5, 0.8743]]}}, "notes_on_the_results": {"notes": ["The BaAg₂ in the mixture lies 7 meV per atom below a measured form, which is in space group Imma (COD 2009180).", "No lower state came from starting with parallel or opposed spins."]}, "run_times": {"relaxation_and_ground_state": ["The learned potential PET-MAD, first guess at the structure, which DFT may not use (10 atoms): 19 s on 4 vCPUs (AMD EPYC).", "Our DFT code, r²SCAN single point, 10 runs: from 11 s (10 atoms, 144 k-points, light settings) to 53 s (20 atoms, 72 k-points, spin-polarised, light settings) on 4 vCPUs (AMD EPYC), summing to 4.8 min.", "Our DFT code, r²SCAN single point (20 atoms, 72 k-points, spin-polarised, light settings): 32 s on 16 vCPUs (AMD EPYC).", "Our DFT code, r²SCAN relaxation (10 atoms, 196 k-points, 5 steps): 14 s on 16 vCPUs (AMD EPYC).", "Our DFT code, r²SCAN single point with band energies (10 atoms, 216 k-points, bands at 121 k-points): 17 s on 16 vCPUs (AMD EPYC).", "Our DFT code, r²SCAN single point with density of states (10 atoms, 147 k-points, 1,176-point k-mesh for the density of states): 15 s on 16 vCPUs (AMD EPYC).", "Our DFT code, r²SCAN+SOC single point with density of states (10 atoms, 147 k-points, 1,176-point k-mesh for the density of states): 59 s on 16 vCPUs (AMD EPYC).", "Together these used 57 vCPU-minutes."]}}